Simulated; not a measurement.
{"material": "amorphous SiO₂/largely crystalline HfO₂ with an oxide layer of 50% Al and 50% Tm", "family": "dipole layers between amorphous silica and largely crystalline hafnia", "design": {"dopant": "Tm", "codopant": "Al", "share": 50}, "added_cations_1e14_per_cm2": {"Al": 3.63, "Tm": 3.63}, "method": "Learned potentials made this structure. NEP89 quenched the two films, and PET-MAD relaxed them, and then, with every mass set to 25 u, melted the middle of the stack at 5000 K, held it at 3200 K for 4.5 ps, cooled it to 1400 K in 9 ps and then to 100 K, and relaxed it. r²SCAN in our DFT code at 500 eV (PAW, Γ point, dipole correction) then relaxed it for up to 12 steps, towards 0.12 eV/Å. Atoms tagged 0 stayed where the potentials put them, and those tagged 2 moved as one body. The undoped stacks' and crystalline oxides' values were calculated beforehand in our DFT code, with the same PAW files. A threshold shift is the vacuum step of a blank, which is the same stack with a layer of HfO₂, less this stack's. The learned potential is poor for open 4f shells, so it melted Lu in place of Tm, and only the DFT relaxation tells the two apart. There Tm is trivalent, with its 4f electrons held in the core, so their levels are left out of the gap.", "check_against_measurements": "This method missed its check: for six elements, differences between mean shifts were 0.32 V off, where 0.25 was allowed and predicting no change gives 0.44. That supports a large change's direction, and not its size. The other quantities are unchecked. Measured with Al alone, in other stacks: +40 mV for each 10¹⁴/cm² (Suarez-Segovia et al., IEEE Electron Device Letters), and +0.12 V for 0.56 nm of its oxide (Zheng et al., IEEE Transactions on Electron Devices, 2022). No measured shift was compared for Tm.", "limits": "There is no silicon channel, gate metal or fixed charge, and the layer was put at the interface by hand. The potentials have no explicit long-range electrostatics. PET-MAD's energies favour large dipoles more than r²SCAN's do, so it probably exaggerates differences between layers. The slab's free faces can set its gap. The melt's height is fixed by an assumed volume for each oxide, which the added thickness mostly repeats.", "note": "This is one small glass. Its step scatters from glass to glass by 0.6 to 1.2 V, depending on the layer, so only the mean of many is a prediction. A state's shares are as our DFT code divides it among the atoms, and another division would give other shares.", "caution": "Some of these results are doubtful; see the notes after them.", "zero_of_the_shifts": "The blank only adds HfO₂ to HfO₂, which should shift nothing, yet its vacuum step lies 0.26 ± 0.05 V from that of the stack with no layer, for an unknown cause. So the zero of these shifts is unsure by about that much, and those from the blank were mostly more negative than the measured ones. This layer's mean shift is negative from the blank and positive from the stack with no layer, so the calculation doesn't show which way it moves a threshold.", "threshold_shift_of_all_cells_V": {"mean": -0.088, "standard_error": 0.086, "cells": 127, "mean_from_the_stack_with_no_layer": 0.173}, "r2SCAN": {"vacuum_step_hafnia_less_silica_eV": -1.821, "slab_gap_eV": 4.096, "highest_filled_state_shares": {"O": 0.95, "Si": 0.02, "Hf": 0.0, "Tm": 0.0, "Al": 0.02}, "lowest_empty_state_shares": {"O": 0.4, "Si": 0.0, "Hf": 0.6, "Tm": 0.0, "Al": 0.0}, "threshold_shift_V": 0.855, "largest_force_left_eV_per_angstrom": 0.07, "dopants": {"Al": {"effective_coordination_number": 3.88, "oxygen_bond_angstrom": 1.759, "share_of_its_oxygens_on_Si": 0.5, "share_of_its_oxygens_on_Hf": 0.5}, "Tm": {"effective_coordination_number": 5.33, "oxygen_bond_angstrom": 2.192, "share_of_its_oxygens_on_Si": 0.45, "share_of_its_oxygens_on_Hf": 0.8}}, "Si_O_Si_bridges": 38, "oxygens_on_one_Si": 20, "O_O_bonds": 0}, "HSE06_on_that_structure": {"vacuum_step_hafnia_less_silica_eV": -1.925, "slab_gap_eV": 5.21}, "structure_from_the_learned_potentials": {"cell_angstrom": [10.5, 10.5, 28.0], "elements": "O Si Si Si O O O Si O O O O O O O Si O O Si Si O O Si O O Si O O Si O Si O Si O Si O O O Si O O O O O Si Si O O O Si O O O O Si O O Si O O O O O Si O Si O Si Si Si O O O O Hf O O O Hf Hf O Hf O Hf Hf O O Hf O O O O Hf O O O O Hf Hf O O O Hf O O Hf O O O O Hf O Hf Hf O O Hf Hf Hf O O O O O O O O O Hf O O Hf Hf Hf Hf O O O O Hf O O O O Tm Tm Tm O O O O Tm Al O O O Al O Al O O O Al O", "tags": "00010101100101010011101101110001011110000001000010010101011110101100010112121211111222221212111212222222112122211212121121221211112122121122211111111111111111111111", "positions_angstrom": [[7.743, 0.365, 5.351], [9.655, 6.299, 7.97], [7.18, 1.645, 6.226], [8.702, 6.936, 10.857], [1.966, 5.513, 5.553], [2.814, 4.01, 9.472], [10.245, 7.582, 7.185], [1.82, 9.212, 10.106], [2.817, 9.622, 11.304], [6.762, 8.245, 5.156], [7.498, 1.3, 7.804], [0.545, 10.233, 10.352], [8.402, 5.485, 7.319], [5.783, 8.257, 11.111], [0.429, 5.288, 7.891], [10.389, 9.205, 15.609], [3.124, 0.401, 6.577], [3.268, 7.054, 7.315], [5.075, 8.514, 15.779], [2.394, 3.646, 10.978], [7.28, 6.152, 10.704], [9.973, 4.476, 5.599], [5.716, 6.678, 10.797], [1.633, 5.04, 11.467], [5.882, 6.712, 7.144], [0.968, 5.102, 15.389], [8.424, 8.421, 11.349], [7.151, 10.163, 9.932], [1.796, 0.036, 7.447], [5.55, 1.588, 6.027], [4.544, 6.226, 7.902], [9.957, 6.397, 11.891], [3.195, 3.532, 7.994], [9.354, 6.803, 9.426], [8.686, 2.357, 11.773], [7.05, 2.865, 11.876], [9.574, 3.667, 12.024], [1.057, 1.199, 8.342], [6.973, 10.341, 8.353], [4.412, 6.795, 5.017], [4.245, 4.676, 7.52], [9.366, 8.758, 5.165], [4.045, 2.17, 8.102], [4.981, 5.853, 11.972], [7.913, 9.271, 5.746], [8.308, 4.665, 5.922], [7.144, 5.593, 5.118], [2.264, 9.379, 8.493], [1.462, 2.3, 10.82], [2.872, 6.86, 5.738], [5.365, 10.351, 7.995], [4.842, 6.436, 9.464], [7.734, 9.245, 7.394], [1.317, 7.631, 10.314], [6.051, 6.814, 5.532], [9.416, 1.773, 10.34], [7.751, 3.126, 5.896], [7.031, 9.288, 11.306], [0.054, 10.369, 16.794], [2.082, 7.288, 12.748], [3.136, 5.494, 17.472], [1.903, 3.441, 6.982], [1.207, 9.206, 14.712], [0.908, 4.65, 6.459], [3.693, 3.417, 11.958], [1.22, 6.609, 11.573], [0.64, 10.018, 6.476], [0.274, 8.526, 5.985], [4.538, 0.976, 7.145], [0.451, 1.311, 9.938], [1.712, 7.989, 5.347], [6.9, 10.021, 12.697], [6.0, 7.451, 19.301], [2.1, 5.642, 21.162], [10.014, 2.202, 18.888], [10.073, 2.146, 20.955], [0.374, 0.338, 19.307], [2.101, 9.142, 21.164], [4.659, 2.154, 18.833], [4.596, 5.684, 18.876], [3.524, 3.806, 19.215], [9.941, 5.659, 18.771], [0.88, 7.302, 19.106], [3.567, 9.141, 22.562], [6.231, 0.398, 21.46], [7.346, 2.149, 21.163], [4.819, 5.647, 20.978], [6.231, 7.396, 21.46], [4.898, 2.615, 14.359], [4.862, 0.395, 22.935], [10.18, 5.056, 14.495], [7.677, 3.898, 22.979], [10.13, 8.996, 18.641], [8.352, 1.893, 17.914], [1.863, 6.431, 15.262], [7.344, 9.147, 21.165], [4.498, 8.8, 14.261], [3.567, 2.14, 22.562], [8.824, 2.146, 22.543], [10.116, 7.396, 22.91], [7.675, 0.399, 22.978], [10.072, 5.645, 20.955], [3.566, 5.641, 22.56], [4.818, 9.146, 20.979], [8.877, 7.303, 19.212], [1.99, 0.608, 16.954], [2.419, 7.39, 22.978], [5.898, 2.262, 17.189], [2.419, 3.891, 22.978], [4.862, 7.392, 22.935], [0.987, 0.391, 21.443], [2.044, 3.848, 15.309], [2.133, 7.261, 17.223], [0.987, 3.891, 21.44], [3.237, 0.665, 18.815], [2.418, 0.391, 22.983], [7.353, 3.851, 17.765], [8.824, 5.645, 22.542], [2.13, 3.816, 17.755], [5.104, 5.148, 14.394], [10.117, 3.893, 22.911], [2.444, 9.235, 17.568], [10.114, 0.396, 22.911], [4.862, 3.895, 22.936], [3.527, 7.45, 18.935], [4.82, 2.148, 20.979], [5.828, 0.37, 19.257], [8.438, 5.713, 17.241], [4.205, 9.359, 18.901], [3.396, 2.387, 16.963], [2.101, 2.14, 21.164], [7.358, 7.348, 17.878], [0.986, 7.392, 21.44], [8.822, 9.145, 22.543], [5.534, 3.988, 12.681], [7.346, 5.646, 21.163], [7.612, 5.325, 13.281], [3.966, 7.418, 16.172], [7.677, 7.396, 22.977], [6.231, 3.897, 21.461], [10.072, 9.146, 20.955], [0.617, 5.18, 17.037], [8.248, 9.228, 17.91], [2.635, 0.932, 15.001], [3.651, 6.636, 14.039], [2.71, 9.729, 13.377], [7.067, 0.322, 17.327], [0.03, 7.956, 16.754], [7.357, 3.686, 15.7], [5.139, 9.613, 17.011], [6.572, 7.828, 15.89], [6.961, 5.701, 15.171], [8.055, 0.096, 13.878], [7.062, 0.804, 15.211], [0.808, 3.944, 19.326], [8.919, 1.28, 12.956], [3.3, 2.564, 15.138], [9.024, 9.414, 14.806], [9.294, 5.002, 13.007], [6.023, 5.569, 17.455], [8.848, 3.996, 19.112], [6.036, 3.811, 19.338], [6.283, 2.343, 15.408], [0.826, 2.252, 17.374]]}, "structure_after_r2SCAN": {"cell_angstrom": [10.5, 10.5, 28.0], "elements": "O Si Si Si O O O Si O O O O O O O Si O O Si Si O O Si O O Si O O Si O Si O Si O Si O O O Si O O O O O Si Si O O O Si O O O O Si O O Si O O O O O Si O Si O Si Si Si O O O O Hf O O O Hf Hf O Hf O Hf Hf O O Hf O O O O Hf O O O O Hf Hf O O O Hf O O Hf O O O O Hf O Hf Hf O O Hf Hf Hf O O O O O O O O O Hf O O Hf Hf Hf Hf O O O O Hf O O O O Tm Tm Tm O O O O Tm Al O O O Al O Al O O O Al O", "tags": "00010101100101010011101101110001011110000001000010010101011110101100010112121211111222221212111212222222112122211212121121221211112122121122211111111111111111111111", "positions_angstrom": [[7.743, 0.365, 5.351], [9.655, 6.299, 7.97], [7.18, 1.645, 6.226], [8.684, 6.857, 10.83], [1.966, 5.513, 5.553], [2.776, 3.997, 9.468], [10.245, 7.582, 7.185], [1.872, 9.108, 10.063], [3.003, 9.417, 11.149], [6.762, 8.245, 5.156], [7.498, 1.3, 7.804], [0.661, 10.163, 10.41], [8.402, 5.485, 7.319], [5.78, 8.14, 11.094], [0.429, 5.288, 7.891], [10.43, 8.777, 15.463], [3.124, 0.401, 6.577], [3.268, 7.054, 7.315], [5.101, 8.044, 15.566], [2.386, 3.572, 10.962], [7.283, 6.052, 10.648], [9.973, 4.476, 5.599], [5.72, 6.568, 10.772], [1.672, 4.978, 11.536], [5.882, 6.712, 7.144], [0.972, 4.634, 15.133], [8.405, 8.326, 11.36], [7.147, 10.088, 9.917], [1.796, 0.036, 7.447], [5.55, 1.588, 6.027], [4.544, 6.226, 7.902], [9.934, 6.256, 11.833], [3.195, 3.532, 7.994], [9.347, 6.827, 9.409], [8.702, 2.124, 11.614], [7.077, 2.566, 11.698], [9.561, 3.474, 11.754], [1.057, 1.199, 8.342], [6.973, 10.341, 8.353], [4.412, 6.795, 5.017], [4.245, 4.676, 7.52], [9.366, 8.758, 5.165], [4.045, 2.17, 8.102], [5.018, 5.673, 11.915], [7.913, 9.271, 5.746], [8.308, 4.665, 5.922], [7.144, 5.593, 5.118], [2.264, 9.379, 8.493], [1.441, 2.247, 10.811], [2.872, 6.86, 5.738], [5.365, 10.351, 7.995], [4.808, 6.393, 9.465], [7.734, 9.245, 7.394], [1.306, 7.535, 10.26], [6.051, 6.814, 5.532], [9.413, 1.547, 10.2], [7.751, 3.126, 5.896], [7.007, 9.188, 11.258], [-0.033, 9.884, 16.691], [2.026, 7.272, 12.702], [3.157, 4.979, 17.2], [1.903, 3.441, 6.982], [1.431, 9.011, 14.889], [0.908, 4.65, 6.459], [3.685, 3.309, 11.918], [1.187, 6.539, 11.536], [0.64, 10.018, 6.476], [0.274, 8.526, 5.985], [4.538, 0.976, 7.145], [0.489, 1.215, 9.919], [1.712, 7.989, 5.347], [6.882, 9.931, 12.635], [6.007, 6.898, 19.08], [2.104, 5.095, 20.902], [10.072, 1.64, 18.609], [10.077, 1.6, 20.695], [0.389, -0.19, 19.115], [2.105, 8.596, 20.904], [4.659, 1.632, 18.558], [4.605, 5.158, 18.608], [3.538, 3.281, 18.939], [9.974, 5.119, 18.519], [0.903, 6.754, 18.846], [3.57, 8.594, 22.302], [6.235, -0.149, 21.2], [7.35, 1.603, 20.902], [4.822, 5.101, 20.718], [6.235, 6.849, 21.2], [5.016, 2.237, 14.114], [4.865, -0.152, 22.674], [10.141, 4.666, 14.29], [7.681, 3.351, 22.719], [10.169, 8.482, 18.426], [8.369, 1.364, 17.709], [1.86, 5.965, 14.994], [7.347, 8.601, 20.905], [4.586, 8.35, 14.041], [3.57, 1.594, 22.302], [8.827, 1.6, 22.283], [10.12, 6.85, 22.649], [7.679, -0.148, 22.718], [10.076, 5.099, 20.695], [3.569, 5.095, 22.3], [4.822, 8.6, 20.719], [8.911, 6.757, 19.016], [2.003, 0.045, 16.524], [2.422, 6.844, 22.718], [5.932, 1.761, 16.942], [2.422, 3.345, 22.718], [4.866, 6.846, 22.675], [0.991, -0.155, 21.183], [2.051, 3.389, 15.009], [2.152, 6.76, 16.978], [0.99, 3.344, 21.18], [3.224, 0.188, 18.505], [2.422, -0.156, 22.723], [7.39, 3.312, 17.556], [8.827, 5.098, 22.282], [2.158, 3.28, 17.467], [5.152, 4.769, 14.28], [10.121, 3.346, 22.651], [2.377, 8.731, 17.417], [10.118, -0.151, 22.65], [4.866, 3.348, 22.676], [3.554, 6.935, 18.652], [4.823, 1.601, 20.719], [5.814, -0.158, 19.01], [8.472, 5.21, 17.021], [4.154, 8.877, 18.657], [3.441, 1.895, 16.645], [2.105, 1.593, 20.904], [7.405, 6.836, 17.724], [0.99, 6.846, 21.18], [8.826, 8.599, 22.282], [5.629, 3.73, 12.548], [7.349, 5.1, 20.903], [7.567, 4.94, 13.091], [3.973, 6.955, 15.918], [7.68, 6.849, 22.717], [6.235, 3.35, 21.201], [10.076, 8.599, 20.695], [0.642, 4.66, 16.775], [8.27, 8.712, 17.743], [2.745, 0.578, 14.618], [3.664, 6.209, 13.795], [2.827, 9.37, 13.209], [7.078, -0.205, 17.124], [0.012, 7.451, 16.484], [7.422, 3.216, 15.485], [5.076, 9.176, 16.757], [6.608, 7.398, 15.746], [7.042, 5.263, 15.061], [8.208, -0.181, 13.698], [7.223, 0.384, 15.066], [0.842, 3.386, 19.052], [9.016, 1.082, 12.819], [3.385, 2.183, 14.838], [9.228, 9.035, 14.445], [9.273, 4.738, 12.802], [6.062, 5.057, 17.225], [8.894, 3.456, 18.866], [6.052, 3.279, 19.092], [6.36, 1.878, 15.178], [0.891, 1.683, 17.083]]}, "notes_on_the_results": {"known_limit": "Where our DFT code holds a lanthanide's 4f shell in the core, it uses pslibrary's PAW files with an added f projector. That projector was set by agreement with VASP, so a repeat in VASP isn't wholly independent. "}, "run_times": ["melt and quench of 2 cells with the learned potential PET-MAD, 64 runs (164 atoms): 3,037 to 5,929 s each on 4 vCPUs (AMD EPYC, Intel Xeon).", "r²SCAN relaxation in our DFT code, 127 runs (164 atoms): 94 to 840 s each on 16 vCPUs (AMD EPYC, Intel Xeon).", "HSE06 single point in our DFT code, 4 runs (164 atoms): 530 to 1,198 s each on 16 vCPUs (AMD EPYC, Intel Xeon)."]}